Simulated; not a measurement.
{"formula": "HfGeO4", "space_group": "I4_1/a", "property": "the bulk modulus, at the volume where the RPA's energy is least", "method": {"name": "the RPA on the bulk modulus, starting from the crystal as relaxed in r²SCAN", "program": "VASP 6.6.1; our DFT code", "by_quantity": ["bulk modulus: RPA"], "in_general": "Exact exchange plus correlation in the random-phase approximation (RPA), on r²SCAN's orbitals (usually PBEsol's with Na), at five volumes, without vibrations. The ground state's method gives the curve's shape. Against measurements listed by Goldzak et al. (2022) and Levämäki et al. (2014), it missed on average by 2% for seven simple insulators, 4% for ten nonmagnetic transition metals and 7% for five soft metals. r²SCAN missed by 3, 8 and 6%. VASP gives the exchange and correlation energies, or our DFT code for a soft metal, and the other repeats them only in a separate check. Our own scripts choose the cells, combine and extrapolate the runs, and fit the curve.", "caveats": ["VASP freezes the 4f shell of Hf, which can tilt the RPA's energy with the volume. In our tests at two volumes 15% apart, VASP favoured the smaller more than a second program, our DFT code, did, by 25 meV per atom in HfO₂, 11 in KTaO₃ and 15 in WO₃.", "The error allows for that.", "The error is judged from the energies' scatter and their changes with the settings, and from the error of the volume, on which a modulus depends steeply. It leaves out the RPA's own error."]}, "notes": ["VASP calculated the energy by the RPA, with exact exchange, on r²SCAN's orbitals, at 8.46, 9.35, 10.33, 11.42 and 12.62 Å³ per atom. The cell's shape changes as it does under a slight pressure in r²SCAN. At each volume, r²SCAN relaxed the atoms.", "The exact exchange has a correction for the frozen outer core of Ge, from separate runs with and without those shells in the valence.", "VASP freezes the 4f shell of Hf, which can tilt the RPA's energy with the volume. In our tests at two volumes 15% apart, VASP favoured the smaller more than a second program, our DFT code, did, by 25 meV per atom in HfO₂, 11 in KTaO₃ and 15 in WO₃. The error allows for that.", "The error is judged from the energies' scatter and their changes with the settings, and from the error of the volume, on which a modulus depends steeply. It leaves out the RPA's own error. The calculations went as far as 27 k-points, with reduced cutoffs on the finest mesh."], "values": {"bulk_modulus_by_the_RPA_in_GPa": 246}, "structure": {"origin_choice": 2, "cell": {"a": 4.854, "c": 10.52}, "sites": [["Hf", "4a", 0, 0.25, 0.125], ["Ge", "4b", 0, 0.25, 0.625], ["O", "16f", 0.1725, 0.0183, 0.2933]], "relaxed_in": "r²SCAN", "starting_structure": "a measured one from the Crystallography Open Database"}, "notes_on_the_results": {"notes": ["Bulk modulus by the RPA: 246 ± 13 GPa, at zero pressure and without vibrations. That is at 10.23 Å³ per atom, where its energy is least.", "From the same cells r²SCAN gives 235 GPa, at its own 10.33 Å³ per atom. The two methods' own moduli differ by no more than the error, so this doesn't settle which is the larger.", "At those volumes the RPA's energy lies 334, 71, 0, 85 and 274 meV per atom above the lowest of them, and r²SCAN's figures are 359, 83, 0, 68 and 242.", "r²SCAN's curve is scaled and tilted to fit the RPA's energies, which scatter about it by 1.1 meV per atom. The symmetry is kept, so nothing here tests whether the crystal is stable."], "on_the_method": {"uncertainty_of_the_calculation": {"bulk modulus": "13 GPa"}}}, "run_times": {"this_calculation": ["Our DFT code, r²SCAN relaxation in a fixed cell, 5 runs (12 atoms, 432 k-points): from 17 s (3 steps) to 41 s (4 steps) on 4 vCPUs (Intel Xeon), summing to 2.4 min.", "Our DFT code, r²SCAN relaxation in a fixed cell, 2 runs (12 atoms, 432 k-points, 5 steps): 18 to 26 s each on 16 vCPUs (Intel Xeon)."]}}